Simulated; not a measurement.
{"formula": "BaZn2(BO3)2", "space_group": "P2_12_12_1", "property": "surface energy and band edges", "of": {"face": "(0 1 1)", "terminations": ["half a plane of O, with BO at 1.17 Å and BaZn at 2.07 Å beneath it as cut", "O, with ZnO at 0.37 Å, O at 0.57 Å, O at 0.71 Å, B at 0.79 Å, B at 0.89 Å, half a plane of O at 1.27 Å and Ba at 1.41 Å beneath it as cut"]}, "method": {"name": "r²SCAN on a slab", "program": "dft"}, "notes": ["The cut isn't flat, but goes round some atoms.", "The slab's two sides differ, so its energy and stress are their means, and any pair of numbers is in the order of the terminations.", "The slab is bare and stoichiometric. A learned potential (PET-OMat) chose its cut.", "The remaining notes are on the crystal's structure and ground state.", "The gap in r²SCAN is typically 20 to 30% too narrow, by our tests."], "caution": "Some of these results are doubtful; see the notes after them.", "values": {"mean_surface_energy_J_per_m2": null, "ionisation_energy_eV": null, "electron_affinity_eV": null}, "structure": {"cell": {"a": 4.922, "b": 9.307, "c": 12.131}, "sites": [["Ba", "4a", 0.0306, 0.1047, 0.271], ["Zn", "4a", 0.0473, 0.1302, 0.6052], ["Zn", "4a", 0.0497, 0.3417, 0.0314], ["B", "4a", 0.0303, 0.166, 0.8337], ["B", "4a", 0.0598, 0.4105, 0.5067], ["O", "4a", 0.0372, 0.8342, 0.9054], ["O", "4a", 0.0867, 0.9386, 0.0861], ["O", "4a", 0.0997, 0.5932, 0.748], ["O", "4a", 0.1219, 0.7495, 0.5926], ["O", "4a", 0.1692, 0.5394, 0.0128], ["O", "4a", 0.1922, 0.8335, 0.3425]], "relaxed_in": "r²SCAN", "starting_structure": "a measured one from the Crystallography Open Database", "slab": {"atoms": 132, "thickness_A": 22.2, "surface_cell": {"a": 4.92, "b": 15.29, "gamma": 90.0}}}, "ground_state": {"method": "r²SCAN", "program": "dft", "energy_above_hull_meV_per_atom": 5, "magnetic_order": "none"}, "notes_on_the_results": {"notes": ["As cut, the slab has an electric field inside, from a polar cut or from charge that passes between its sides, and it wasn't relaxed. Another termination of this face needn't have one. Such a field tilts a slab's levels, and makes its energy depend on its thickness. So its figures are unreliable, and none is given as a value.", "The cut breaks 10.6 Ba–O (2.74 to 3.29 Å) and 5.3 Zn–O (1.94 to 1.95 Å) bonds per nm², besides 2.7 Ba–O (3.36 Å) contacts, for the two new faces together."], "on_the_method": {"known_error": "None applies, since it gives no value."}}, "run_times": {"this_property": ["The learned potential PET-OMat, first guess at the structure, which DFT may not use (44 atoms): 14 s on 4 vCPUs (AMD EPYC).", "The learned potential PET-OMat, screening and relaxations of candidate slabs, 4 runs: from 4.0 min (at most 128 atoms, 1 face) to 34 min (at most 200 atoms, 12 faces) on 16 vCPUs (AMD EPYC), summing to 50 min.", "r²SCAN relaxation in a fixed cell, 5 runs (8 k-points, cell with vacuum): from 48 s (44 atoms, 8 steps) to 3.1 min (132 atoms, 8 steps) on 16 vCPUs (Intel Xeon), summing to 9.1 min.", "r²SCAN single point, 10 runs: from 15 s (88 atoms, 3 k-points, cell with vacuum) to 12 min (132 atoms, 44 k-points, cell with vacuum) on 16 vCPUs, summing to 24 min.", "r²SCAN single point, 3 runs (44 atoms): from 39 s to 72 s (both of those: 30 k-points) on 4 vCPUs (Intel Xeon), summing to 3.0 min.", "r²SCAN single point with band energies, 2 runs (bands at 18 k-points, cell with vacuum): 2.4 min (88 atoms, 15 k-points) and 5.9 min (132 atoms, 10 k-points) on 16 vCPUs (Intel Xeon).", "r²SCAN single point with band energies, 2 runs (44 atoms, bands at 1 k-point): 33 s (8 k-points) and 34 s (20 k-points) on 4 vCPUs (Intel Xeon).", "HSE06 single point with band energies (44 atoms, 8 k-points, bands at 1 k-point): 56 s on 16 vCPUs (Intel Xeon).", "HSE06 single point, 2 runs (cell with vacuum): 83 s (44 atoms, 6 k-points) and 1.8 min (88 atoms, 3 k-points) on 16 vCPUs (Intel Xeon).", "Together these used 26 vCPU-hours.", "These runs were for 4 cuts of its faces together."]}}